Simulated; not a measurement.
{"formula": "Mn2TiF8", "space_group": "C2/m", "property": "electric field gradients and quadrupole couplings", "method": {"name": "r²SCAN+U (U = 1.7 eV on Mn and 1.4 eV on Ti)", "program": "dft", "known_error": "In our tests on 74 crystals, none a known magnet or with a U, 83 quadrupole couplings lay typically 10% from the measured ones, but small ones can be far off, and in four salts with nearly degenerate d orbitals Fe's Mössbauer splittings were mostly 1.6 to 3 times too large."}, "notes": ["The gradients are for atoms at rest. Vzz is the tensor's principal value of largest size. A coupling is the size of eQVzz/h, for the isotope's tabulated quadrupole moment Q (Stone, IAEA, INDC(NDS)-0833, 2021). A site's number counts its element's sites in the structure's order.", "The gradients are those of the magnetic state, whose order, uneven filling of the orbitals or slight distortion can give a site a gradient or an asymmetry that the structure's symmetry forbids. Where it makes a site's atoms differ, the largest is given. An NQR line leaves out the hyperfine field of that order, which would split it.", "The remaining notes are on the crystal's structure and ground state.", "In our tests on five chlorides and bromides, the gap in r²SCAN with a U was up to 1.5 eV too narrow. We have tested no fluoride, whose gap may be several eV too narrow.", "r²SCAN+U can choose the wrong magnetic order, or give one to a crystal that really has none."], "caution": "Some of these results are doubtful; see the notes after them.", "structure": {"cell": {"a": 9.044, "b": 6.912, "c": 4.392, "beta": 104.69}, "sites": [["Mn", "4i", 0.3549, 0, 0.666], ["Ti", "2a", 0, 0, 0], ["F", "4i", 0.137, 0, 0.751], ["F", "4i", 0.4063, 0, 0.214], ["F", "8j", 0.1225, 0.1927, 0.247]], "relaxed_in": "r²SCAN+U (U = 1.7 eV on Mn and 1.4 eV on Ti)", "starting_structure": "a calculated one from the Alexandria database"}, "values": {"sites": {"Mn": {"Vzz_1e21_V_per_m2": -3.7, "asymmetry": 0.2, "Vzz_axis": "towards a neighbouring F", "isotope": "55Mn", "quadrupole_coupling_size_MHz": 29.5, "highest_NQR_line_MHz": 8.78}, "Ti": {"Vzz_1e21_V_per_m2": -2.85, "asymmetry": 0.3, "isotope": "49Ti", "quadrupole_coupling_size_MHz": 17.0, "highest_NQR_line_MHz": 3.62}, "F1": {"Vzz_1e21_V_per_m2": 8.27, "asymmetry": 0.03}, "F2": {"Vzz_1e21_V_per_m2": -5.63, "asymmetry": 0.82}, "F3": {"Vzz_1e21_V_per_m2": 7.6, "asymmetry": 0.5}}}, "ground_state": {"method": "r²SCAN+U", "program": "dft", "energy_above_hull_meV_per_atom": 42, "magnetic_order": "antiferromagnetic"}, "notes_on_the_results": {"notes": ["By Löwdin's projections, Mn's d orbitals hold 5.16 electrons, and dxy + dx²−y² − (dxz + dyz)/2 − dz² is −0.02, with z along the axis of Vzz. These counts move charge from anions to cations, so they compare only between sites with like neighbours, and to about 0.03 electron. A positive imbalance makes Vzz more positive, but uneven p orbitals, which aren't counted, often outweigh it.", "Where the asymmetry is near 1, Vzz's sign and axis say little."]}, "run_times": {"this_property": ["r²SCAN+U single point with electric field gradients (22 atoms, 144 k-points, spin-polarised): 15 s on 16 vCPUs (AMD EPYC).", "r²SCAN+U single point (22 atoms, 144 k-points, spin-polarised): 29 s on 16 vCPUs (AMD EPYC).", "Together these used 12 vCPU-minutes."]}}